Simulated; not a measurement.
{"formula": "NbFe2", "space_group": "P6_3/mmc", "property": "relaxed structure and ground state", "method": {"name": "AM05", "program": "VASP 6.6.1", "in_general": "The crystal is relaxed with density functional theory in VASP, a plane-wave PAW code, using AM05, a GGA functional, with spin. DFT starts from a learned potential's guess (PET-MAD or PET-OMat) where that lies near the starting structure, and from the starting structure too where the guess goes far. A few collinear magnetic orders are tried wherever a moment survives, and the relaxation keeps the starting symmetry unless such an order lowers it. All this is at 0 K, for perfectly ordered crystals, without zero-point energy, spin–orbit coupling, a Hubbard U or long-range dispersion forces. VASP gives the energies, forces and stresses, and our own optimiser moves the atoms and the cell, with the stress corrected for the finite cutoff."}, "structure": {"cell": {"a": 4.699, "c": 7.72}, "sites": [["Nb", "4f", "1/3", "2/3", 0.0658], ["Fe", "2a", 0, 0, 0], ["Fe", "6h", 0.8293, 0.6586, 0.25]], "relaxed_in": "AM05", "starting_structure": "a calculated one from the Materials Project", "before_relaxation": {"space_group": "P6_3/mmc", "cell": {"a": 4.777, "c": 8.078}, "sites": [["Nb", "4f", "1/3", "2/3", 0.0669], ["Fe", "2a", 0, 0, 0], ["Fe", "6h", 0.8297, 0.6594, 0.25]]}}, "values": {"volume_Å3_per_atom": 12.3, "density_g_per_cm3": 9.2, "formation_energy_eV_per_atom": -0.185, "band_gap_eV": 0.0, "magnetic_order": "ferrimagnetic", "net_spin_moment_μB_per_formula_unit": 0.39, "largest_atomic_spin_moment_μB": 0.73}, "notes_on_the_results": {"notes": ["Relaxed NbFe₂: space group P6_3/mmc, 12 atoms in the primitive cell, 12.30 Å³ per atom, 9.20 g/cm³", "Neighbours: Nb has 12 Fe (6 at 2.75, 3 at 2.76 and 3 at 2.77 Å) and 4 Nb (1 at 2.84 and 3 at 2.90 Å). Fe1 has 6 Fe at 2.38 Å and 6 Nb at 2.76 Å [icosahedron]. Fe2 has 6 Fe (2 at 2.29, 2 at 2.38 and 2 at 2.41 Å) and 6 Nb (4 at 2.75 and 2 at 2.77 Å) [icosahedron].", "Formation energy: −0.185 eV per atom, from bcc Nb (space group Im-3m) and hcp Fe (space group P6_3/mmc, antiferromagnetic in AM05, unlike the real metal; AM05 puts this form 46 meV per atom lower than bcc Fe).", "Magnetism: undecided, since the lowest states are too close to rank with confidence. One has opposed spins and no net moment, and the results here are for another, which is ferrimagnetic, with a net moment of 0.39 μB per formula unit (μ₀M = 0.125 T). Spins are parallel out to 2.29 Å, and opposed in all of the Fe1–Fe2 pairs at 2.38 Å and in none of the Fe2–Fe2 pairs at 2.41 Å. The moments within atomic spheres, whose radii are about 0.4 of each atom's shortest bond and so grow with it, are Nb −0.09, Fe1 −0.73, Fe2 0.59 μB. DFT often gives a metal weak moments that the real one lacks, so these may not be real.", "This is the lowest state found from 30 collinear starts. On the structure relaxed from parallel spins, rougher runs with fewer k-points give the states these energies in meV per Fe, by the share of pairs that are opposed: this order (all of Fe1–Fe2 at 2.38 Å, none of Fe2–Fe2 at 2.41 Å, all of Fe1–Fe2 at 4.05 Å, none of Fe2–Fe2 at 4.10 Å and none at 4.70 Å), 0; none of Fe2–Fe2 at 2.41 Å, all at 4.10 Å and 2/5 at 4.70 Å (0.8 μB on only 3/4 of the Fe), +4.6; parallel on Fe2 with the smaller Fe2 opposed (0.2 to 0.8 μB on Fe), +5.0. Some spins of a parallel start turned over by themselves, so there is no relaxed parallel state to compare with. The list leaves out further states, from +5.6 up.", "Band gap (AM05): none, so it is a metal. The density of states at the Fermi level, averaged over about 0.1 eV, is 0.92 per eV per atom. Its spin polarisation is 4%, in favour of the majority spin."]}, "run_times": {"this_calculation": ["VASP, AM05 single point, 35 runs (12 atoms): from 79 s (196 k-points, light settings) to 40 min (196 k-points, spin-polarised, light settings) on 16 vCPUs, summing to 4.4 h.", "VASP, AM05 single point, 4 runs (24 atoms, 96 k-points, spin-polarised, light settings): 24 min to 3.1 h each on 32 vCPUs, summing to 5.1 h.", "The learned potential PET-OMat, finite-difference Hessian to precondition DFT's relaxation, 10 runs: from 9 s to 13 s (both of those: 12 atoms) on 4 vCPUs (AMD EPYC), summing to 1.8 min.", "VASP, AM05 relaxation, 7 runs (12 atoms): from 9.1 min (196 k-points, 5 steps) to 2.3 h (196 k-points, spin-polarised, 4 steps) on 16 vCPUs (AMD EPYC), summing to 5.2 h.", "VASP, AM05 relaxation, 3 runs (24 atoms, 72 k-points, spin-polarised): from 2.4 h (6 steps) to 3.7 h (15 steps) on 32 vCPUs (AMD EPYC), summing to 9.0 h.", "VASP, AM05 relaxation, with its SCF unconverged (12 atoms, 196 k-points, spin-polarised): 4.9 h on 16 vCPUs (AMD EPYC).", "VASP, check of an input that wasn't run, unfinished: 2 s on 16 vCPUs (AMD EPYC).", "VASP, AM05 single point with band energies (12 atoms, 405 k-points, bands at 88 k-points, spin-polarised): 18 min on 16 vCPUs (AMD EPYC).", "Together these used 690 vCPU-hours."]}}